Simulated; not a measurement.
{"formula": "Ga4As3N", "space_group": "P-43m", "property": "Seebeck coefficient against doping and temperature", "of": {"carriers": "holes"}, "method": {"name": "Boltzmann equation at a constant relaxation time, on HSE06's bands with spin–orbit coupling, as our own script fitted them to its levels and r²SCAN's", "program": "The DFT code and BoltzTraP2 26.3.1", "known_error": "In our tests on five undoped semimetals at 300 K, it had the wrong sign in two, and missed the measured coefficients by 8 to 79 μV/K, while it gave another, Fe₂VAl, a false gap of about 1 eV. In later tests with the DFT code on ScAs and WSi₂, whose bands overlap by over 1 eV, it had the right signs, and missed their small coefficients by up to 7 μV/K. Our only test on a doped crystal whose bands overlap by over 0.1 eV in r²SCAN was Cu₃SbSe₄, which is really a semiconductor, and there it missed measured coefficients by up to 370 μV/K."}, "notes": ["BoltzTraP2 interpolated the bands from 154 k-points that symmetry leaves distinct, and misses further points near the edges by about 4 meV.", "Each mass is that of one parabolic band with as many holes and the same conductivity or Seebeck coefficient. Those are of the holes alone, and count the undoped crystal's own among them.", "While one sign of carrier conducts, the coefficient depends on how the relaxation time changes with energy, and not on its length. The second set of values has scattering in proportion to the density of states, which in doped crystals missed measurements by more, nearly always falling short, and sometimes had the wrong sign. Among undoped semimetals it had the measured sign in CoSi, NbP, NbAs, TaAs and ScAs, but on r²SCAN's bands not in Fe₂VAl.", "Doping only moves the Fermi level in the static crystal's bands, which is crude at 10²¹ per cm³. Phonon drag and polarons are left out, and whether the crystal can be so doped or so heated isn't calculated."], "caution": "Some of these results are doubtful; see the notes after them.", "structure": {"cell": {"a": 5.374}, "sites": [["Ga", "4e", 0.2226, 0.2226, 0.2226], ["As", "3c", 0, 0.5, 0.5], ["N", "1a", 0, 0, 0]], "relaxed_in": "r²SCAN", "starting_structure": "an ordered model of a disordered alloy, made by putting other elements into a structure from the Materials Project or the Crystallography Open Database and relaxing it with the learned potential PET-OMat"}, "values": {"net_doping_per_cm3": [1e+18, 1e+19, 1e+20, 1e+21], "seebeck_coefficient_microvolt_per_K": {"300 K": [-6, 31, 102, 58], "600 K": [-9, 18, 152, 115], "900 K": [-5, 12, 145, 158]}, "seebeck_coefficient_with_scattering_by_density_of_states_microvolt_per_K": {"300 K": [-91, -93, 14, 1], "600 K": [-91, -95, -67, 15], "900 K": [-89, -92, -99, 13]}, "conductivity_over_relaxation_time_1e18_per_ohm_m_s": {"300 K": [1.8, 1.9, 4.8, 45], "600 K": [3.6, 3.5, 5.6, 43], "900 K": [6.2, 6.1, 7.3, 41]}, "undoped_seebeck_coefficient_microvolt_per_K": {"300 K": -10, "600 K": -12, "900 K": -7}, "undoped_seebeck_coefficient_with_scattering_by_density_of_states_microvolt_per_K": {"300 K": -91, "600 K": -90, "900 K": -89}, "undoped_conductivity_over_relaxation_time_1e18_per_ohm_m_s": {"300 K": 1.8, "600 K": 3.6, "900 K": 6.2}, "undoped_carriers_of_each_sign_per_cm3": {"300 K": 1e+19, "600 K": 2.1e+19, "900 K": 3.9e+19}, "fermi_level_below_the_valence_band_top_eV": {"300 K": [0.01, 0.03, 0.11, 0.33], "600 K": [-0.02, -0.01, 0.08, 0.3], "900 K": [-0.07, -0.06, 0.03, 0.27]}, "conductivity_mass_in_electron_masses": {"300 K": [0.52, 0.53, 0.6, 0.63], "600 K": [0.59, 0.59, 0.61, 0.65], "900 K": [0.63, 0.63, 0.63, 0.68]}, "seebeck_mass_in_electron_masses": {"300 K": [0.67, 0.68, 0.88, 2.0], "600 K": [0.99, 1.0, 1.2, 2.1], "900 K": [1.4, 1.4, 1.5, 2.2]}, "highest_power_factor_over_relaxation_time_1e10_W_per_m_K2_s": {"300 K": 15, "600 K": 57, "900 K": 100}, "doping_at_that_power_factor_per_cm3": {"300 K": 1e+21, "600 K": 1e+21, "900 K": 1e+21}, "seebeck_coefficient_at_that_power_factor_microvolt_per_K": {"300 K": 58, "600 K": 115, "900 K": 158}, "with_a_coefficient_of_at_least_100_microvolt_per_K": {"highest_power_factor_over_relaxation_time_1e10_W_per_m_K2_s": {"300 K": 5.7}, "doping_at_that_power_factor_per_cm3": {"300 K": 1e+20}, "seebeck_coefficient_at_that_power_factor_microvolt_per_K": {"300 K": 100}}, "overlap_of_these_bands_eV": 0.08}, "ground_state": {"method": "r²SCAN", "program": "dft", "energy_above_hull_meV_per_atom": 221, "magnetic_order": "none"}, "notes_on_the_results": {"notes": ["The bands are r²SCAN's, corrected by a fit to HSE06's own levels at 67 k-points. Near the edges the fit misses a point that is left out of it by about 15 meV, on average.", "The bands have an overlap of 0.08 eV, against an overlap of 0.34 eV in r²SCAN with spin–orbit coupling. A narrow gap or an overlap can change much with the method, and these results with it. HSE06 was made self-consistent on a thin k-mesh, which can widen a narrow gap by about 0.05 eV.", "Within 0.3 eV of their top, the valence bands have maxima at Γ (one valley, shared by 2 bands) and at Γ (one valley, 0.29 eV lower).", "If the real crystal has a gap, even HSE06 may leave it too narrow or closed, since the structure was relaxed without one, which can move the bonds that set it.", "The undoped crystal's own electrons and holes change the coefficient by 10 μV/K or more up to 10¹⁹ per cm³ at 300 K, up to 10²⁰ at 600 K and up to 10²⁰ at 900 K, and the second set's often at heavier doping and lower temperature too. Those values, of which some even have their sign reversed, hang on the overlap, and on giving electrons and holes the same relaxation time.", "The undoped values hang on the overlap, and the coefficient above all on the assumption that electrons and holes have the same relaxation time.", "The highest power factor is sought among the dopings of 10¹⁷ to 10²¹ per cm³ that give the coefficient the carriers' own sign, and leave the Fermi level within 0.5 eV of the overlap. At 300, 600 and 900 K it is still rising at one of those limits. At 300 K its coefficient is under 100 μV/K in size, so the carriers' own conduction of heat would leave a poor thermoelectric.", "The remaining notes are on the crystal's structure and ground state.", "The ground state's bands, in r²SCAN, touch or overlap only slightly, and that functional can close a real gap."]}, "run_times": {"this_property": ["r²SCAN+SOC single point with band energies, 8 runs (8 atoms, 500 k-points): from 12 s (bands at 4 k-points) to 31 s (bands at 124 k-points) on 16 vCPUs, summing to 3.1 min.", "Gaussian-process model of a hybrid's correction to the bands, 5 runs: 2 to 3 s each on 4 vCPUs, summing to 12 s.", "HSE06+SOC single point with band energies, 4 runs (8 atoms, 3×3×3 k-mesh, light settings): from 1.9 min (bands at 15 k-points) to 2.5 min (bands at 18 k-points) on 16 vCPUs (AMD EPYC), summing to 8.6 min.", "BoltzTraP2, band interpolation and Boltzmann transport (8 atoms, 12 bands, 154 irreducible k-points): 12 s on 4 vCPUs (AMD EPYC).", "BoltzTraP2, band interpolation and search for valleys (8 atoms, 12 bands, 154 irreducible k-points): 12 s on 4 vCPUs (AMD EPYC).", "Together these used 3.2 vCPU-hours."]}}